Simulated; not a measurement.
{"formula": "K4UO2(CO3)3", "space_group": "C2/c", "property": "spin–orbit splittings at the band edges", "method": {"name": "r²SCAN with spin–orbit coupling", "program": "dft", "known_error": "In our tests on 11 semiconductors with no atom heavier than tellurium, r²SCAN's split-off energies were typically 5% under the measured ones (in Carrier and Wei, arXiv:cond-mat/0403409), while its gaps are usually too narrow, and its spin splittings have had only one test against measurement (Sakano et al., arXiv:1205.3005)."}, "notes": ["The bands, and so the gap, were made self-consistent with spin–orbit coupling, with no atom moved.", "The crystal has an inversion, which with time reversal keeps every level twofold, so no band's spins are split.", "The remaining notes are on the crystal's structure and ground state.", "Where empty 5f levels set the gap, that in r²SCAN can be far narrower than a hybrid functional's, and we haven't tested it against measurement.", "With spin–orbit coupling a gap in r²SCAN is usually too narrow, so it needn't be nearer the real one than the gap without."], "values": {"r²SCAN_gap_without_the_coupling_eV": 2.56, "r²SCAN_gap_with_the_coupling_eV": 2.37, "valence_top_at": "Γ", "conduction_bottom_at": "Γ", "valence_spin_splitting_meV": 0, "valence_spin_splitting_coefficient_α_eV_Å": 0, "conduction_spin_splitting_meV": 0, "conduction_spin_splitting_coefficient_α_eV_Å": 0}, "structure": {"cell": {"a": 10.241, "b": 9.197, "c": 12.228, "beta": 95.02}, "sites": [["K", "8f", 0.1042, 0.1823, 0.0437], ["K", "8f", 0.1844, 0.3476, 0.3448], ["U", "4e", 0, 0.6966, 0.25], ["C", "4e", 0, 0.0091, 0.25], ["C", "8f", 0.1249, 0.4606, 0.5845], ["O", "4e", 0, 0.1455, 0.25], ["O", "8f", 0.042, 0.0675, 0.6703], ["O", "8f", 0.0632, 0.4747, 0.1599], ["O", "8f", 0.103, 0.3204, 0.5773], ["O", "8f", 0.1642, 0.3016, 0.8192], ["O", "8f", 0.1992, 0.4742, 0.0257]], "relaxed_in": "r²SCAN", "starting_structure": "a measured one from the Crystallography Open Database"}, "ground_state": {"method": "r²SCAN", "program": "dft", "energy_above_hull_meV_per_atom": 0, "magnetic_order": "none"}, "notes_on_the_results": {"notes": ["Without the coupling, neither edge is a threefold level that lies clear of the other bands, so no split-off energy is given."]}, "run_times": {"this_property": ["r²SCAN+SOC single point with band energies (38 atoms, 16 k-points, with a search for the band edges over many further k-points): 17 min on 16 vCPUs (AMD EPYC)."]}}